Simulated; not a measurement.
{"guest": "Sn", "face": "CoSi₂(110)", "about": "Sn in place of Si, from the face inwards. That bears on whether it gathers at the face of a growing film of CoSi2, or is buried in it. The face was cut from the crystal with a = 5.35 Å, with Co and Si outermost.", "method": "Plane-wave PAW DFT in VASP 6.6.1, with its usual datasets at 450 eV. rev-vdW-DF2 made the structures, from the proposals of the learned potential PET-MAD. RPBE, BEEF-vdW and r²SCAN+rVV10 are single points on those, with all lengths scaled to each one's own lattice. The face is an ideal one, in a small cell with no other defect, and energies are electronic unless they say otherwise. The slab is Co24Si48, 9.5 Å thick with its lowest 24 atoms held, in a cell of 0.81 nm² by 23 Å. Its k-mesh is 2×2 shifted for structures and 4×4 shifted for energies, which are extrapolated from a Gaussian smearing of 0.2 eV, and have a dipole correction. The slab's runs have no spin, and each state was tested for a magnet from one start in rev-vdW-DF2. Against rev-vdW-DF2's, lengths are +0.7% in RPBE, +0.2% in BEEF-vdW, -0.7% in r²SCAN+rVV10. The guest is counted from solid α-Sn, and the atom that it replaces from solid Si, which needn't be in equilibrium with this compound.", "search": "One Si atom was replaced in each of 3 of its planes. At each site, PET-MAD relaxed 32 starts up to 1.5 Å off the site, and DFT the lowest one or two that stayed within 2.4 Å of it and left the other atoms on theirs. Any structure in which whole planes of the film had slid was set aside, even if lower, since these values are for the unfaulted film. The guest may be lower between the atoms, on top of the face, or where a neighbour has filled the site, none of which is sought here, and nor is any barrier.", "known_errors": ["Our check against measurements, mostly quoted ones, had only lone atoms in pure metals, with no halogen and only two on a lattice site. It added the interstitials' zero-point energies. For the deepest H's energy against the enthalpy of solution in the bulk, in 14 cases (H), rev-vdW-DF2 was off by a mean 0.11 eV (24% of their mean size), and by 21% in the changes between them, which met our mark. The first figure is 42% in RPBE, 52% in BEEF-vdW and 23% in r²SCAN+rVV10. For the face's state against the deepest, beside the enthalpy of segregation, in 15 cases (C, S, Si and H), rev-vdW-DF2 was off by a mean 0.29 eV (23% of their mean size), and by 56% in the changes between them, which missed our mark. The first figure is 25% in RPBE, 25% in BEEF-vdW and 30% in r²SCAN+rVV10. Those on a lattice site were off by 0.70 eV (50%) and 0.75 eV (79%), against measurements that we had marked beforehand as weak.", "In random samples, the differences between a case's states and tops moved by a mean 0.01 eV (1% of their mean size) and at most 0.10 eV, in 174 cases, with two more k-points each way in rev-vdW-DF2. Lone atoms' formation energies then moved by a mean 0.01 eV (1% of their mean size) and at most 0.14 eV, in 171 cases. The Bader charges' grid wasn't tested.", "Our DFT code, a second code with its own datasets, differed on the energies between states and tops by a mean 0.02 eV (1% of their mean size) and at most 0.14 eV, in 122 cases, and in r²SCAN+rVV10 by a mean 0.02 eV (1% of their mean size) and at most 0.15 eV, in 122 cases. It didn't repeat the formation energies.", "On lattice sites, a larger slab moved those differences in rev-vdW-DF2 by a mean 0.11 eV (13% of their mean size) and at most 0.53 eV, in 18 cases, and the formation energies by a mean 0.09 eV (5% of their mean size) and at most 0.59 eV, in 20 cases.", "Between the atoms, a larger slab moved those differences in rev-vdW-DF2 by a mean 0.08 eV (4% of their mean size) and at most 0.37 eV, in 9 cases, and the formation energies by a mean 0.05 eV (4% of their mean size) and at most 0.20 eV, in 9 cases.", "With three times the starts, on the same potential, 1 of 119 states and 1 of 15 tops were new or over 0.05 eV lower."], "sites": [{"site_under_the_outermost_atoms_Å": 0.0, "the_guest_lies": "in the site", "formation_energy_eV": {"rev-vdW-DF2": -0.07, "RPBE": 0.03, "BEEF-vdW": -0.06, "r²SCAN+rVV10": 0.03, "range": "0.10 eV, of values near zero", "signs": "too near zero to tell"}, "energy_over_that_at_3.8_Å_eV": {"rev-vdW-DF2": -1.7, "RPBE": -1.68, "BEEF-vdW": -1.78, "r²SCAN+rVV10": -1.74, "range": "0.10 eV, 6% of their mean size", "signs": "agree"}, "in_rev-vdW-DF2": {"move_off_the_site_Å": 0.7, "height_over_the_clean_face's_outermost_atoms_Å": 0.63, "nearest_neighbours_Å": {"Co": [2.59, 2.59, 2.79], "Si": [2.68, 2.96, 3.1, 3.11]}, "bader_charge_e": 0.36, "largest_move_of_a_film_atom_Å": 0.13, "it_and_its_neighbours_Å": "Sn 0.00 0.00 0.63; Co -0.67 2.42 0.00; Co 2.51 0.17 0.00; Si -1.49 -2.10 -0.09; Co -0.65 -0.93 -1.92; Si 1.66 2.35 -0.07; Si -1.39 1.26 -1.84; Si 1.65 -0.90 -1.84"}}, {"site_under_the_outermost_atoms_Å": 1.9, "the_guest_lies": "in the site", "formation_energy_eV": {"rev-vdW-DF2": 1.55, "RPBE": 1.64, "BEEF-vdW": 1.62, "r²SCAN+rVV10": 1.71, "range": "0.16 eV, 10% of their mean size", "signs": "agree"}, "energy_over_that_at_3.8_Å_eV": {"rev-vdW-DF2": -0.07, "RPBE": -0.07, "BEEF-vdW": -0.1, "r²SCAN+rVV10": -0.06, "range": "0.04 eV, of values near zero", "signs": "agree"}, "in_rev-vdW-DF2": {"move_off_the_site_Å": 0.12, "height_over_the_clean_face's_outermost_atoms_Å": -1.76, "nearest_neighbours_Å": {"Co": [2.45, 2.46, 2.46, 2.5], "Si": [2.71, 2.75, 2.75, 2.77, 2.82, 2.82]}, "bader_charge_e": 0.52, "largest_move_of_a_film_atom_Å": 0.26, "it_and_its_neighbours_Å": "Sn 0.00 0.00 -1.76; Co -0.82 -1.16 0.23; Co -0.79 2.32 -1.95; Co 2.45 0.03 -1.95; Co -0.80 -1.13 -3.84; Si -1.56 -2.21 -1.81; Si 1.70 -1.03 0.15; Si -1.54 1.26 0.15; Si 1.60 2.26 -1.85; Si 1.58 -1.08 -3.82; Si -1.55 1.13 -3.82"}}, {"site_under_the_outermost_atoms_Å": 3.8, "the_guest_lies": "in the site", "formation_energy_eV": {"rev-vdW-DF2": 1.63, "RPBE": 1.71, "BEEF-vdW": 1.72, "r²SCAN+rVV10": 1.77, "range": "0.14 eV, 8% of their mean size", "signs": "agree"}, "in_rev-vdW-DF2": {"move_off_the_site_Å": 0.09, "height_over_the_clean_face's_outermost_atoms_Å": -3.71, "nearest_neighbours_Å": {"Co": [2.45, 2.45, 2.45, 2.46], "Si": [2.73, 2.75, 2.77, 2.77, 2.78, 2.78]}, "bader_charge_e": 0.52, "largest_move_of_a_film_atom_Å": 0.25, "it_and_its_neighbours_Å": "Sn 0.00 0.00 -3.71; Co -0.80 2.31 -3.75; Co 2.45 0.02 -3.75; Co -0.80 -1.13 -5.73; Co -0.81 -1.14 -1.69; Si -1.57 -2.23 -3.73; Si 1.59 2.25 -3.78; Si -1.57 1.17 -1.76; Si 1.62 -1.09 -1.76; Si -1.56 1.14 -5.70; Si 1.60 -1.10 -5.70"}}], "run_times": ["rev-vdW-DF2 single points on a crystal at several volumes in VASP, 3 runs (2 to 3 atoms): 390 to 444 s each on 16 vCPUs (AMD EPYC).", "RPBE single points on a crystal at several volumes in VASP, 3 runs (2 to 3 atoms): 23 to 39 s each on 16 vCPUs (AMD EPYC, Intel Xeon).", "BEEF-vdW single points on a crystal at several volumes in VASP, 3 runs (2 to 3 atoms): 395 to 445 s each on 16 vCPUs (AMD EPYC, Intel Xeon).", "r²SCAN+rVV10 single points on a crystal at several volumes in VASP, 3 runs (2 to 3 atoms): 148 to 367 s each on 16 vCPUs (AMD EPYC).", "a search with the learned potential PET-MAD, 4 runs (72 atoms): 55 to 93 s each on 16 vCPUs (AMD EPYC, Intel Xeon).", "rev-vdW-DF2 relaxation of a slab in VASP, with the learned potential PET-MAD choosing the steps, 5 runs (72 atoms): 286 to 447 s each on 16 vCPUs (AMD EPYC, Intel Xeon).", "rev-vdW-DF2 single point on a slab in VASP, with Bader's charges by critic2, 4 runs (72 atoms): 508 to 671 s each on 16 vCPUs (AMD EPYC, Intel Xeon).", "RPBE, BEEF-vdW and r²SCAN+rVV10 single points on a slab in VASP, 4 runs (72 atoms): 2,186 to 3,894 s each on 16 vCPUs (AMD EPYC).", "rev-vdW-DF2 test for spin in VASP, 4 runs (72 atoms): 656 to 1,066 s each on 16 vCPUs (AMD EPYC, Intel Xeon)."]}